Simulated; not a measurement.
{"formula": "Y3InN", "space_group": "Pm-3m", "property": "surface energy and work function", "of": {"face": "(1 1 1)", "termination": "half a plane of N, with Y3In at 1.39 Å beneath it as cut"}, "method": {"name": "r²SCAN on a slab", "program": "dft", "known_error": "In our r²SCAN tests, work functions were 0.2 eV too low on average and up to 0.7 (37 faces of 16 crystals), and five elements' mean surface energies within 21% of measurement; compounds' are untested."}, "notes": ["The surface stress is rough: in our test on one face of a metal, it went from 0.8 to 1.9 N/m with the mesh and the thickness.", "The cut leaves half of one plane on each side, and a face that ends in a whole plane can have very different values.", "The cut breaks 15.0 Y–In (3.40 Å), 15.0 Y–Y (3.40 Å) and 7.5 Y–N (2.40 Å) bonds per nm², for the two new faces together.", "The slab is bare and stoichiometric. A learned potential (PET-OMat) chose its cut and starting positions, from which r²SCAN relaxed it. A reconstruction may have been missed, and no other thickness was tried."], "structure": {"cell": {"a": 4.81}, "sites": [["Y", "3c", 0, 0.5, 0.5], ["In", "1a", 0, 0, 0], ["N", "1b", 0.5, 0.5, 0.5]], "relaxed_in": "r²SCAN", "starting_structure": "a calculated one, made by putting other elements into a structure from the Materials Project or the Crystallography Open Database and relaxing it with the learned potential PET-OMat", "slab": {"atoms": 60, "thickness_A": 16.7, "surface_cell": {"a": 6.8, "b": 11.78, "gamma": 90.0}}}, "values": {"surface_energy_J_per_m2": 1.47, "work_function_eV": 3.91, "tensile_surface_stress_averaged_over_directions_N_per_m": 0.3, "outer_atoms_move_out_from_slab_middle_A": {"N": -0.45}}, "ground_state": {"method": "r²SCAN", "program": "dft", "energy_above_hull_meV_per_atom": 0, "magnetic_order": "none"}, "notes_on_the_results": {"notes": ["Another cut of this face gives 1.49 J/m², as the mean of its two sides."]}, "run_times": {"this_property": ["The learned potential PET-OMat, first guess at the structure, which DFT may not use (5 atoms): 9 s on 4 vCPUs (Intel Xeon).", "The learned potential PET-OMat, screening and relaxations of candidate slabs, 3 runs (at most 112 atoms): from 25 s (1 face) to 1.9 min (7 faces) on 16 vCPUs, summing to 3.0 min.", "r²SCAN relaxation in a fixed cell (15 atoms, 64 k-points, cell with vacuum, 5 steps): 47 s on 4 vCPUs (Intel Xeon Platinum 8488C).", "r²SCAN relaxation in a fixed cell, 3 runs (cell with vacuum): from 39 s (25 atoms, 48 k-points, 4 steps) to 2.0 min (60 atoms, 24 k-points, 6 steps) on 16 vCPUs (AMD EPYC), summing to 3.4 min.", "r²SCAN single point, 4 runs: from 12 s (5 atoms, 2,016 k-points) to 63 s (15 atoms, 144 k-points, cell with vacuum) on 4 vCPUs, summing to 2.3 min.", "r²SCAN single point, 4 runs: from 20 s (10 atoms, 960 k-points) to 79 s (60 atoms, 40 k-points, cell with vacuum) on 16 vCPUs (AMD EPYC), summing to 2.9 min.", "Together these used 2.7 vCPU-hours.", "These runs were for 4 cuts of its faces together."]}}